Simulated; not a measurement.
{"formula": "La8Bi4SbTe3", "space_group": "R-3m", "property": "optical response and colour of a metal", "method": {"name": "r²SCAN+rVV10", "program": "dft", "known_error": "In our tests on 21 metals, its reflectance near 633 nm missed the measured one by 4 percentage points in the median, but by 19 to 28 in copper, TiN and AuAl₂, and in an earlier test by 38 in VN."}, "notes": ["The spectrum is that of independent particles, without local fields or spin–orbit coupling. The free electrons' damping isn't calculated, but taken as 0.1 eV. The transitions between bands are smeared by 0.1 eV, and their lifetimes, which would smooth peaks and dips, are left out.", "A reflectance is a flat surface's at normal incidence, and the colour is that of its mirror reflection in daylight. They and ε are means over polarisations. The film is free-standing and has that mean ε, and the sunlight is AM1.5G. The sphere is far smaller than the wavelength, and a value for a range is a mean over photon energy.", "r²SCAN+rVV10 misplaces the f levels of La, so the transitions from or to them are unreliable.", "The lowest plasmon is taken as the first energy at which ε₁ rises through zero with an ε₂ under 2, or under 5 if that zero is sharp. The strongest peak of energy loss can lie far higher."], "structure": {"cell": {"a": 9.277, "c": 22.65}, "sites": [["La", "6c", 0, 0, 0.251], ["La", "18h", 0.1649, 0.8351, 0.5833], ["Bi", "3a", 0, 0, 0], ["Bi", "9e", 0.5, 0, 0], ["Sb", "3b", 0, 0, 0.5], ["Te", "9d", 0.5, 0, 0.5]], "relaxed_in": "r²SCAN+rVV10", "starting_structure": "a calculated one from the Alexandria database"}, "values": {"unscreened_plasma_energy_of_free_electrons_eV": 3.45, "polarisation_of_plasmon_and_onset": "none, as they are those of the mean ε", "lowest_plasmon_eV": 1.02, "interband_onset_eV": null, "width_of_clear_window_above_plasmon_eV": 0.28, "reflectance_percent": {"450 nm": 36, "550 nm": 35, "633 nm": 34, "650 nm": 33}, "permittivity_at_633_nm": {"ε1": 10, "ε2": 7.5}, "interband_ε2": {"0.5 eV": 1.4, "0.75 eV": 0.54, "1 eV": 0.33, "1.25 eV": 0.59, "1.5 eV": 3.9, "2 eV": 7.7, "3 eV": 10, "5 eV": 11}, "colour_CIELAB": {"L*": 66, "a*": 0, "b*": -1, "C*": 1}, "sunlight_absorbed_by_an_opaque_piece_percent": 64, "daylight_through_a_10_nm_film_percent": 42, "width_of_hyperbolic_range_eV": 0.0, "absorption_of_a_small_sphere_in_water_um2_per_um3": {"400 to 700 nm": 11, "700 to 1350 nm": 6.6}, "mean_interband_ε2_from_800_to_2500_nm": 1.1}, "ground_state": {"method": "r²SCAN+rVV10", "program": "dft", "energy_above_hull_meV_per_atom": 4, "magnetic_order": "none"}, "notes_on_the_results": {"notes": ["The free electrons' plasma energy is 3.45 eV (3.4 across c and 3.5 along c). With the transitions between bands, the lowest plasmon lies at 1.02 eV, where the mean ε₁ rises through zero and ε₂, with the free electrons' part, is 1.4.", "Up to 8 eV, the mean ε₂ of the transitions between bands has local peaks of 11 at 3.7 eV and 11 at 5.0 eV. It is already over 1 at 0.3 eV, the lowest energy that is looked at, so no onset is given. But it falls under 1 higher up. Counting only energies below 5 eV, it stays there longest from 0.57 eV, and that stretch ends at 1.30 eV. It stays under 1 from the plasmon up to 1.30 eV, which is a clear window of 0.28 eV.", "Between 0.5 and 5 eV, a small sphere of it in water absorbs with its most prominent peak at 0.91 eV, where its cross-section for each volume is 50 μm² per μm³ and ε is −3.4 + 1.9i for the polarisation that absorbs most. The sphere's plasmon needs ε₁ near −3.5 and a small ε₂."]}, "run_times": {"this_property": ["r²SCAN+rVV10 single point with independent-particle optics (16 atoms, 5×5×5 k-mesh, 352 bands, k·p interpolation between the k-points): 95 s on 16 vCPUs (AMD EPYC)."]}}